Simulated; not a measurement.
{"formula": "ScInW2O8", "space_group": "P-3m1", "property": "refractive index and optical absorption", "method": {"name": "r²SCAN+U by independent particles, moved to HSE06's gap, without excitons, local fields, phonons or spin–orbit coupling", "program": "dft", "known_error": "In our tests on 54 crystals with direct gaps over 1.2 eV, it missed the refractive index measured below the gap by 3% on average, while Abbe numbers were about a quarter too high, and absorption near the edge was often only half the measured."}, "notes": ["If p, d or f levels of W form a band edge, spin–orbit coupling mixes them, which can brighten a weak or forbidden transition, though not one that parity forbids, and can shrink the spread between polarisations.", "The onsets share the error of HSE06's gap. In our tests on 35 oxides of early transition metals to which it gave over 4 eV, HSE06's gap was always wider than the measured one, mostly an edge of absorption, by 1.0 eV on average.", "The remaining notes are on the crystal's structure and ground state.", "In our tests on oxides, the gap in r²SCAN with a U missed measured ones by 0.5 eV on average, and was about as often too wide as too narrow."], "caution": "Some of these results are doubtful; see the notes after them.", "values": {"refractive_index_at_long_wavelengths": 1.92, "electronic_permittivity": 3.67, "refractive_index_at_589_nm": 1.97, "refractive_index_at_589_nm_by_polarisation": {"across c": 1.96, "along c": 1.98}, "birefringence_at_long_wavelengths": 0.029, "birefringence_at_589_nm": 0.024, "abbe_number": 26, "onset_of_direct_absorption_at_1_per_μm_eV": 4.47, "onset_above_band_gap_eV": 0.13, "onset_of_direct_absorption_at_10_per_μm_eV": 5.16, "direct_absorption_at_589_nm_per_μm": 0, "efficiency_of_an_ideal_solar_cell_0.5_μm_thick_by_direct_absorption_percent": 0.0}, "structure": {"cell": {"a": 5.839, "c": 7.306}, "sites": [["Sc", "1a", 0, 0, 0], ["In", "1b", 0, 0, 0.5], ["W", "2d", "1/3", "2/3", 0.2492], ["O", "2d", "1/3", "2/3", 0.4872], ["O", "6i", 0.1653, 0.8347, 0.1712]], "relaxed_in": "r²SCAN+U (U = 3 eV on W)", "starting_structure": "a calculated one from the Open Quantum Materials Database"}, "ground_state": {"method": "r²SCAN+U", "program": "dft", "energy_above_hull_meV_per_atom": 103, "magnetic_order": "none"}, "notes_on_the_results": {"notes": ["Every transition is moved up by 0.73 eV, which makes the least direct gap 4.44 eV, as in HSE06. The band gap in HSE06 is 4.34 eV, and without phonons nothing is absorbed between the two.", "The transition across r²SCAN+U's least direct gap, at A, is weak: its Kane energy 2|p|²/m is 0.85 eV, as a mean over polarisations (1.3 across c and 0.00 along c). That is summed over the 2 transitions within about 0.03 eV of the lowest. The first transition at that point whose mean Kane energy is 1 eV or more lies 1.40 eV higher.", "Some polarisation reaches 1 per μm at 4.45 eV, and at 4.65 eV all of them do, a spread of 0.20 eV. By axis, it is first reached at 4.45 eV across c and 4.65 eV along c.", "Up to 11 eV, the mean ε₂, smoothed by 0.1 eV, has peaks of 6.6 at 7.1 eV, 4.1 at 8.7 eV and 3.5 at 10.2 eV.", "Spin–orbit coupling, which is left out, narrows the band gap by 0.07 eV, and may move the onsets by as much."]}, "run_times": {"this_property": ["HSE06 single point with band energies (12 atoms, 36 k-points, bands at 3 k-points): 17 s on 16 vCPUs (AMD EPYC).", "r²SCAN+U single point with independent-particle optics (12 atoms, 240 k-points, 109 bands, k·p interpolation between the k-points): 62 s on 4 vCPUs (AMD EPYC).", "r²SCAN+U single point with independent-particle optics (12 atoms, 240 k-points, 1 k-point for the optics, 39 empty bands): 13 s on 4 vCPUs (AMD EPYC).", "Together these used 9.5 vCPU-minutes."]}}